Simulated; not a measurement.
{"formula": "AlF3", "space_group": "R-3c", "property": "point defect", "of": {"defect": "interstitial H"}, "method": {"name": "r²SCAN supercell at one k-point, searched from several starting structures in PBEsol, corrected for its size, and set against HSE06's band edges, with the energies of the states that are stable or nearly so from a larger supercell of 152 atoms", "program": "VASP 6.6.1, with our DFT code for the band edges and the permittivity, and pydefect 0.10.1 for the correction", "known_error": "Hydrogen's levels were 0.07 eV from measured ones on average in eight semiconductors, though in wide gaps it came out deep where a shallow state is also seen; formation energies were 0.5 eV off for Schottky and Frenkel pairs, nearly all in halides, and a like calculation of neutral oxygen vacancies was 0.8 eV off; those tests had no larger supercell."}, "notes": ["Charges from +1 to −1 were calculated, in a supercell of 64 atoms whose images lie 9.8 Å apart. There, at one mean-value k-point, away from Γ, VASP relaxed eleven defect structures with PBEsol, and then, with r²SCAN, the best at each charge that the defect held. A relaxation stops, often at its first step in the second functional, once it is predicted to gain under 4 meV more in the first or 8 meV in the second, and that gain is counted. One that runs out of steps may have up to 50 meV left. The size correction (after Kumagai and Oba) uses a static permittivity of 4.7 to 4.9 by axis.", "The remaining notes are on the crystal's structure and ground state.", "The gap of a halide in r²SCAN is typically 25 to 35% too narrow, by our tests."], "caution": "Some of these results are doubtful; see the notes after them.", "values": {"host_band_gap_eV": 10.51, "stable_charges": [1, 0, -1], "transition_levels": [{"charges": "+1/0", "above_valence_band_eV": 6.64, "below_conduction_band_eV": 3.87}, {"charges": "0/-1", "above_valence_band_eV": 8.02, "below_conduction_band_eV": 2.49}], "formation_energy_with_fermi_level_at_valence_band_top_eV": {"+1": -3.18, "0": 3.45, "-1": 11.48}, "formation_energy_with_fermi_level_in_mid_gap_eV": 2.07, "growth_for_these_energies": {"favours_the_defect": "most", "chemical_potentials_from_elements_at_0_K_eV": {"H": -0.71}, "in_equilibrium_with": ["H₂ gas at 1000 K and 1 bar"]}, "unpaired_electrons": {"+1": 0, "0": 1, "-1": 0}, "capture_of_a_carrier": {"charge_before": 0, "captures": "hole", "zero_phonon_line_eV": 6.64, "relaxation_energy_eV": 4.81, "mean_phonon_energy_meV": null, "huang_rhys_factor": null, "classical_barrier_to_nonradiative_capture_eV": null, "emission_peak_if_radiative_eV": 1.83, "emission_width_at_300_K_eV": 1.23}}, "structure": {"cell": {"a": 4.884, "c": 12.482}, "sites": [["Al", "6b", 0, 0, 0], ["F", "18e", 0.4136, 0, 0.25]], "relaxed_in": "r²SCAN", "starting_structure": "a measured one from the Crystallography Open Database"}, "ground_state": {"method": "r²SCAN", "program": "our DFT code", "energy_above_hull_meV_per_atom": 0, "magnetic_order": "none"}, "notes_on_the_results": {"notes": ["Aligned by the mean electrostatic potential, HSE06's valence-band top lies 1.17 eV below r²SCAN's, and its conduction-band bottom 0.26 eV above r²SCAN's, whose gap is 9.08 eV with the supercell's settings. Unless it is said below, a deep level stays put while those edges move, so its depth changes by that edge's shift.", "With r²SCAN, VASP also relaxed the states that are stable or nearly so in a larger supercell, of 152 atoms whose images lie 12.5 Å apart, and corrected them likewise. That changed their energies by +0.02 eV at +1, −0.01 eV at 0 and +0.01 eV at −1. The results include those changes, while the structures, the relaxation that follows a capture and any other state's energy are the first cell's. Counting from the valence-band top, the first cell alone gave (+1/0) at 6.67 eV; (0/−1) at 8.00 eV.", "At a charge of +1, it has 2 F at 1.13 to 1.19 Å. At a charge of 0, with one unpaired electron and 77% of the atoms' spin on one H, it has 9 F at 2.12 to 2.56 Å. At a charge of −1, it has 2 Al at 1.70 Å and 1 F at 2.06 Å, and one F atom has moved 0.8 Å away from it.", "At a charge of 0 the defect can capture a hole from the valence-band top, which frees 6.64 eV. The atoms then rearrange, by 3.7 amu^½ Å in mass-weighted distance, and give 4.81 eV to phonons, so the emission peaks at 1.83 eV. Of that relaxation, 0.72 eV is the correction for the cell's size, mostly for the ions' polarisation beyond it. The motion and its forces are only those within the cell. An atom moves by 1.5 Å or more, so that distance is too long if a like site lies nearer. By the forces that set off that motion, the phonons' mean energy is 29 meV, and so the Huang–Rhys factor is 164. That makes the band 0.88 eV wide at half its height in the cold, and 1.23 eV at 300 K. The two states' parabolas cross 0.17 eV up, which is the classical barrier to capture without light. Any error in HSE06's gap passes into these energies. One pair of parabolas doesn't describe so long a move, so the phonons' energy, the Huang–Rhys factor and the barrier can't be trusted. The hole is taken from its band's edge, though by this method it first traps itself in this crystal, by 1.62 eV, which would lower the zero-phonon line by as much. In our tests in GaN, this method's emission peaks were 0.15 to 0.9 eV too low.", "H₂ is taken as no richer than at 1000 K and 1 bar, and all else is at 0 K. Steam and hydrogen's other gaseous compounds are counted only as solids at 0 K, so in a crystal that hydrogen reduces easily the true formation energy is higher. With the Fermi level less than 3.18 eV above the valence-band top its energy is below zero, so it would form until it had pushed the Fermi level back.", "Only the nearest neighbours are listed, so longer bonds may be left out. HSE06 often makes so wide a gap too narrow, by a few tenths of an eV or, in the widest, by over 2 eV, so levels may lie further from one edge or both than is given, and one just inside the true gap may be missed. The edges' error also passes into the formation energies of charged states, and of those with a shallow or localised carrier."]}, "run_times": {"this_property": ["Our DFT code, r²SCAN single point (8 atoms, 5×5×5 k-mesh): 4 s on 4 vCPUs (AMD EPYC).", "Our DFT code, HSE06 single point with band energies (8 atoms, 4×4×4 k-mesh, bands at 1 k-point): 8 s on 16 vCPUs (AMD EPYC).", "Our DFT code, r²SCAN single point with band energies (8 atoms, 6×6×6 k-mesh, bands at 4 k-points): 4 s on 4 vCPUs (AMD EPYC).", "Our DFT code, r²SCAN DFPT Γ-point phonons, permittivity and Born charges with their ground state (8 atoms, 5×5×5 k-mesh, 5×5×5 k-mesh for the density and further k-points of its own for the field's response): 8 s on 16 vCPUs (AMD EPYC).", "pydefect, finite-size charge corrections, 15 runs: 2 to 3 s each on 4 vCPUs, summing to 35 s.", "Its runs, timed or not, include those on the perfect crystal, and any on an element, but not those behind its hull of competing phases."]}}